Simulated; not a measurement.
{"formula": "LiAgMoCl6", "space_group": "P-31c", "property": "relaxed structure and formation energy", "method": {"name": "r²SCAN+U (U = 2.7 eV on Mo)", "program": "dft", "known_error": "On oxides and halides with a U in our tests, it missed measured formation enthalpies by 0.03 eV per atom and volumes by 1% on average. Its competing phases and elements may have used any of our builds. Put on one zero, their energies agreed within 0.13 meV per atom in nine of ten, but about one magnetic run in fifty ended in another state."}, "notes": ["A learned potential took the relaxation's first steps, and DFT finished it. No distortion of lower symmetry was looked for, except any that an order of spins or orbitals brings, so the crystal may be unstable against one.", "The hull is built from a list of measured and predicted phases of these elements, in the same method. Most of those were relaxed by a learned potential and then loosely by DFT, which in a few left the potential's cell as it was.", "The energies of the metals with a U, and of O₂, F₂ and Cl₂, each have a shift that is fitted to measured formation enthalpies.", "The formation energy is relative to bcc Li, fcc Ag, Mo's fitted energy and Cl₂'s fitted energy.", "Our list of phases has no other structure of this formula, so none was compared.", "The gap in r²SCAN+U may be too narrow, but a U on Mo or W can also open a gap in a crystal that is really a metal.", "r²SCAN+U can choose the wrong magnetic order, or give one to a crystal that really has none."], "caution": "Some of these results are doubtful; see the notes after them.", "values": {"formation_energy_eV_per_atom": -1.191, "energy_above_hull_meV_per_atom": 21, "band_gap_eV": 0.5, "gap_is_direct": true, "least_direct_gap_eV": 0.5, "density_g_per_cm3": 3.42, "volume_Å3_per_atom": 22.84, "magnetic_order": "ferromagnetic", "kind_of_order_is_decided_in_this_method": false, "net_moment_μB_per_formula_unit": 2.0, "dimensions_of_bonding": 3, "is_polar": false, "nearest_neighbours_Å": {"Mo–Cl": 2.4, "Li–Cl": 2.54, "Ag–Cl": 2.74}, "neighbours": {"Li": "6 Cl at 2.54 Å [LiCl₆ octahedron, angles 82 to 93°]", "Ag": "6 Cl at 2.74 Å [AgCl₆ octahedron]", "Mo": "6 Cl at 2.40 Å [MoCl₆ octahedron]", "Cl": "1 Mo at 2.40 Å, 1 Li at 2.54 Å and 1 Ag at 2.74 Å"}, "shortest_distances_of_other_pairs_Å": {"Li–Mo": 3.66}, "lowest_mixture_of_other_formulas": [{"formula": "Li2MoCl6", "space_group": "R-3", "share_of_atoms": 0.333, "formation_energy_eV_per_atom": -1.517, "structure_is_from": "our own calculations"}, {"formula": "Ag3Cl5", "space_group": "C2/m", "share_of_atoms": 0.296, "formation_energy_eV_per_atom": -0.569, "structure_is_by_analogy": true}, {"formula": "MoCl3", "space_group": "C2/m", "share_of_atoms": 0.267, "formation_energy_eV_per_atom": -1.299, "structure_is_from": "the Materials Project"}, {"formula": "Li5MoCl8", "space_group": "Cmmm", "share_of_atoms": 0.104, "formation_energy_eV_per_atom": -1.846, "structure_is_by_analogy": true}], "energy_above_that_mixture_meV_per_atom": 21}, "structure": {"cell": {"a": 6.348, "c": 11.783}, "sites": [["Li", "2c", "1/3", "2/3", 0.25], ["Ag", "2b", 0, 0, 0], ["Mo", "2d", "2/3", "1/3", 0.25], ["Cl", "12i", 0.017, 0.3628, 0.6329]], "relaxed_in": "r²SCAN+U (U = 2.7 eV on Mo)", "before_relaxation": {"source": "a calculated one from the Alexandria database", "space_group": "P-31c", "cell": {"a": 6.381, "c": 11.819}, "sites": [["Li", "2c", "1/3", "2/3", 0.25], ["Ag", "2b", 0, 0, 0], ["Mo", "2d", "2/3", "1/3", 0.25], ["Cl", "12i", 0.0176, 0.3664, 0.6331]]}}, "notes_on_the_results": {"notes": ["Another state ties with parallel spins, which are shown by convention.", "Through its 6 Cl, Li shares edges with 3 Mo, and corners with 6 Ag. Through its 6 Cl, Ag shares corners with 6 Li and 6 Mo. Through its 6 Cl, Mo shares edges with 3 Li, and corners with 6 Ag.", "The magnetic order is undecided, since the lowest states are too close to rank with confidence.", "The gap depends on the order: in r²SCAN+U and on the same k-points, another state, with opposed spins and no net moment, has a gap that is 0.22 eV wider.", "Occupations of the d shells' natural orbitals, out of 1 for each spin, with U = 2.7 eV on Mo: Mo, majority 0.98 × 2, 0.43 × 2, 0.31 and minority 0.37 × 2, 0.19, 0.15 × 2.", "The electrons with a U may settle in several states, and this is the lowest that a search found in this cell.", "The band gap is direct, at Γ. Both edges of the gap belong to the majority spin."]}, "run_times": {"relaxation_and_ground_state": ["The learned potential PET-MAD, first guess at the structure, which DFT may not use (18 atoms): 15 s on 4 vCPUs (Intel Xeon).", "r²SCAN+U single point, 2 runs (18 atoms): 14 s (48 k-points, light settings) and 50 s (32 k-points, spin-polarised) on 4 vCPUs (Intel Xeon).", "r²SCAN+U search for the lowest filling of the orbitals, 2 runs (18 atoms, 12 k-points, spin-polarised, light settings): 22 s to 2.7 min each on 4 vCPUs (Intel Xeon).", "r²SCAN+U single point, 6 runs (18 atoms, spin-polarised): from 19 s (18 k-points, light settings) to 26 s (48 k-points, light settings) on 4 vCPUs (Intel Xeon), summing to 2.2 min.", "r²SCAN+U single point, 6 runs (spin-polarised): from 12 s (36 atoms, 24 k-points, light settings) to 86 s (36 atoms, 72 k-points) on 16 vCPUs, summing to 3.8 min.", "r²SCAN+U relaxation (18 atoms, 75 k-points, spin-polarised, 5 steps): 18 s on 16 vCPUs (AMD EPYC).", "r²SCAN+U single point with band energies, 2 runs (18 atoms, 144 k-points, spin-polarised): 7 s (bands at 3 k-points) and 31 s (bands at 68 k-points) on 16 vCPUs.", "Together these used 1.7 vCPU-hours."]}}